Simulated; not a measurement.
{"formula": "Ni2RhPt5", "space_group": "Pbam", "property": "relaxed structure and formation energy", "method": {"name": "r²SCAN", "program": "dft", "known_error": "On magnetic metals in our tests, it missed measured formation enthalpies by 0.08 eV per atom and volumes by 2% on average. Its competing phases and elements may have used any of our builds. Put on one zero, their energies agreed within 0.13 meV per atom in nine of ten, but about one magnetic run in fifty ended in another state."}, "notes": ["A learned potential took the relaxation's first steps, and DFT finished it. No distortion of lower symmetry was looked for, except any that an order of spins or orbitals brings, so the crystal may be unstable against one.", "The values with spin–orbit coupling rest on a further run, with no atom moved and the spins started along c. All the others leave it out.", "The hull is built from a list of measured and predicted phases of these elements, in the same method. Most of those were relaxed by a learned potential and then loosely by DFT, which in a few left the potential's cell as it was.", "In our tests the cohesive energies of 22 transition metals missed by 0.4 eV per atom on average, and a compound carries its elements' errors in proportion.", "The states at the Fermi level are averaged over about 0.1 eV.", "A label such as Pt1 counts that element's sites, in the structure's order.", "The formation energy is relative to ferromagnetic fcc Ni, fcc Rh and fcc Pt.", "Our list of phases has no other structure of this formula, so none was compared.", "r²SCAN can give a metal moments that are too large, or that the real one lacks, and can choose the wrong order."], "caution": "Some of these results are doubtful; see the notes after them.", "values": {"formation_energy_eV_per_atom": -0.077, "energy_above_hull_meV_per_atom": 24, "cohesive_energy_eV_per_atom": 5.47, "band_gap_eV": 0.0, "states_at_fermi_level_per_eV_per_atom": 1.22, "unenhanced_sommerfeld_coefficient_mJ_per_K2_per_mol_of_atoms": 2.88, "density_g_per_cm3": 17.59, "volume_Å3_per_atom": 14.11, "magnetic_order": "ferromagnetic", "kind_of_order_is_decided_in_this_method": false, "net_moment_μB_per_formula_unit": 3.41, "formation_energy_with_spin_orbit_eV_per_atom": -0.071, "band_gap_with_spin_orbit_eV": 0.0, "states_at_fermi_level_with_spin_orbit_per_eV_per_atom": 1.29, "dimensions_of_bonding": 3, "is_polar": false, "nearest_neighbours_Å": {"Ni–Pt": 2.67, "Rh–Pt": 2.68, "Pt–Pt": 2.71}, "neighbours": {"Ni": "10 Pt at 2.67 to 2.74 Å and 2 Rh at 2.71 Å [cuboctahedron]", "Rh": "8 Pt (2 at 2.68, 4 at 2.69 and 2 at 2.72 Å) and 4 Ni at 2.71 Å [cuboctahedron]", "Pt1": "6 Pt (4 at 2.71 and 2 at 2.73 Å), 4 Ni at 2.71 Å and 2 Rh at 2.72 Å [cuboctahedron]", "Pt2": "4 Ni at 2.67 to 2.74 Å, 2 Rh at 2.69 Å and 6 Pt (4 at 2.71 and 2 at 2.74 Å) [cuboctahedron]", "Pt3": "1 Rh at 2.68 Å, 4 Ni (2 at 2.70 and 2 at 2.74 Å) and 7 Pt at 2.71 to 2.74 Å [cuboctahedron]"}, "shortest_distances_of_other_pairs_Å": {"Ni–Ni": 3.81, "Rh–Rh": 3.84}, "lowest_mixture_of_other_formulas": [{"formula": "NiPt2", "space_group": "I4/mmm", "share_of_atoms": 0.75, "formation_energy_eV_per_atom": -0.125, "structure_is_from": "Alexandria"}, {"formula": "RhPt", "space_group": "I4_1/amd", "share_of_atoms": 0.25, "formation_energy_eV_per_atom": -0.029, "structure_is_from": "Alexandria"}], "energy_above_that_mixture_meV_per_atom": 24}, "structure": {"cell": {"a": 5.435, "b": 10.817, "c": 3.839}, "sites": [["Ni", "4g", 0.2495, 0.124, 0], ["Rh", "2b", 0, 0, 0.5], ["Pt", "2d", 0, 0.5, 0.5], ["Pt", "4g", 0.2477, 0.8773, 0], ["Pt", "4h", 0.002, 0.2478, 0.5]], "relaxed_in": "r²SCAN", "before_relaxation": {"source": "a calculated one from the Alexandria database", "space_group": "Pbam", "cell": {"a": 5.5, "b": 11.012, "c": 3.823}, "sites": [["Ni", "4g", 0.2495, 0.1238, 0], ["Rh", "2b", 0, 0, 0.5], ["Pt", "2d", 0, 0.5, 0.5], ["Pt", "4g", 0.2479, 0.8769, 0], ["Pt", "4h", 0.002, 0.2479, 0.5]]}}, "notes_on_the_results": {"notes": ["The magnetic order is undecided, since the lowest states are too close to rank with confidence."]}, "run_times": {"relaxation_and_ground_state": ["The learned potential PET-OMat, first guess at the structure, which DFT may not use (16 atoms): 10 s on 4 vCPUs (AMD EPYC).", "r²SCAN single point, 2 runs (16 atoms): 20 s (140 k-points, light settings) and 49 s (48 k-points, spin-polarised) on 4 vCPUs (Intel Xeon).", "r²SCAN single point, 33 runs (spin-polarised): from 9 s (16 atoms, 140 k-points, light settings) to 4.5 min (32 atoms, 96 k-points, light settings) on 16 vCPUs, summing to 34 min.", "r²SCAN relaxation, 6 runs (spin-polarised): from 48 s (16 atoms, 180 k-points, 4 steps) to 3.9 min (16 atoms, 180 k-points, 6 steps) on 16 vCPUs, summing to 12 min.", "r²SCAN single point with band energies (16 atoms, 420 k-points, bands at 195 k-points, spin-polarised): 49 s on 16 vCPUs (AMD EPYC).", "r²SCAN single point with density of states (16 atoms, 108 k-points, 864-point k-mesh for the density of states, spin-polarised): 28 s on 16 vCPUs (AMD EPYC).", "r²SCAN+SOC single point with density of states (16 atoms, 108 k-points, 864-point k-mesh for the density of states): 5.1 min on 16 vCPUs (Intel Xeon).", "Together these used 14 vCPU-hours."]}}